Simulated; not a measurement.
{"material": "amorphous Nd₀.₈Ti₀.₂O₁.₆ on Si", "family": "amorphous insulators on silicon, germanium and other cubic channels", "design": {"channel": "Si", "host": "Nd", "guest": "Ti", "share": 0.2, "nitrogen": 0}, "what": "band alignment of amorphous Nd₀.₈Ti₀.₂O₁.₆ and Si(001), as the mean of 10 stacks", "method": "A stack is periodic, with two abrupt interfaces on Si(001), and has no native oxide, interlayer, hydrogen or fixed charge. The insulator has just enough extra anions to take the electrons of the faces' cut bonds. The insulator was melted and quenched between the faces by the learned potential PET-MAD, with every mass set to 25 u, under restraints that keep the channel whole, its back bonds free of anions, the anions apart and the film unpolarised. Then r²SCAN relaxed it for up to about eight steps at one k-point, with the channel's inner planes held, and lined up the two sides by the potentials at their atoms. The insulator's edges are medians over 6 cells of the glass alone, which PET-MAD quenched and r²SCAN relaxed. They are from PBE0 with 1/ε∞ of exact exchange, in one snapshot of PET-MAD's zero-point and 300 K vibrations. The channel's edges are HSE06's at r²SCAN's lattice, with the valence edge raised as spin–orbit coupling raises r²SCAN's. The code is our DFT code, but for the channel's lattice and spin–orbit shift and the glass's ε∞, which are VASP's. The optical permittivity is from r²SCAN in VASP.", "check_against_measurements": {"summary": "This method failed its check, against internal photoemission from one group on 12 channels and photoemission from seven groups on silicon. Between channels, a change in the insulator's conduction edge over the channel's valence edge was 0.68 eV off (root mean square), where 0.5 was allowed and predicting no change gives 0.70. A change of insulator was 0.69 eV off for electrons, against 0.64, and 0.87 for holes, against 0.92. Without silica, both were about twice as far off as predicting no change. Against internal photoemission, the conduction edges of insulators other than silica lay 0.5 eV too low on silicon, on average, and 0.5 eV too high on germanium. Barriers for holes were 0.7 eV too high on average, and Al₂O₃'s and HfO₂'s on silicon 0.9 to 2.3 eV too high. Nine of the alloy channels weren't compared, SiGe among them. The channel's gap, which the barrier for electrons subtracts, is unchecked, as are the density, the permittivity and the bonds.", "properties": {}}, "known_limit": "Where our DFT code holds a lanthanide's 4f shell in the core, it uses pslibrary's PAW files with an added f projector. That projector was set by agreement with VASP, so a repeat in VASP isn't wholly independent.", "caveats": ["The potential feels no long-range field, and it sets where the ions near the interface end up, and so the interface's dipole. Melting eight pairs again in r²SCAN moved their mean barriers by up to 0.7 eV, and the standard errors leave that out.", "A stack has a gap if r²SCAN gives it over 0.3 eV at its one k-point. The others are averaged in, and the mean is unsound if they are the majority.", "The learned potential treated Nd as La. DFT has Nd with its 4f shell in the core, so the edges leave out any 4f levels.", "By our own rule, a cell is partly crystallised if its cations' strongest Bragg peak is over half a perfect crystal's. Glassy ones have 0.15 to 0.4 of it, and some lie between.", "The hybrid's gaps of these glasses can miss those of real films by about 2 eV either way. Silica's is 9.9 eV against a measured 8.9 (Afanas'ev and Stesmans, 2000)."], "percent_of_stacks_with_a_gap": 100.0, "channel_gap_ev": 1.117, "values": {"electron_barrier_ev": 1.681, "hole_barrier_ev": 2.363, "insulator_gap_ev": 5.161, "density_g_cm3": 6.282, "optical_permittivity": 4.264}, "standard_errors_of_sampling": {"electron_barrier_ev": 0.075, "hole_barrier_ev": 0.07, "insulator_gap_ev": 0.059, "density_g_cm3": 0.021, "optical_permittivity": 0.019}, "standard_deviation_between_stacks_ev": 0.191, "with_the_glass_edges_from": {"r2scan": {"electron_barrier_ev": 1.061, "hole_barrier_ev": 1.617}, "hse06": {"electron_barrier_ev": 1.428, "hole_barrier_ev": 2.261}, "dielectric_dependent_pbe0_at_rest": {"electron_barrier_ev": 1.734, "hole_barrier_ev": 2.566}}, "partly_crystallised_but_counted_with_the_rest": {"stacks": "0 of 10", "cells_of_the_glass": "2 of 6"}, "definitions": "The barrier for holes is the channel's valence edge less the insulator's, and that for electrons is the insulator's conduction edge less the channel's. By our own rule, the glass's valence edge passes over one filled level for every 20 anions, which in oxides usually puts it 0.2 to 0.7 eV under the highest, and with nitrogen can put it further. Its conduction edge passes over up to as many empty levels that are spread over fewer than ten atoms.", "run_times": ["r²SCAN and HSE06 on the channel's crystal in our DFT code (8 atoms): 26 s on 16 vCPUs (Intel Xeon).", "melt, quench and vibrations of the glass with PET-MAD, 6 runs (91 atoms): 1,977 to 2,054 s each on 4 vCPUs (AMD EPYC).", "r²SCAN relaxation of the glass in our DFT code, 6 runs (91 atoms): 174 to 1,170 s each on 16 vCPUs (AMD EPYC, Intel Xeon).", "levels of the glass in our DFT code, once with HSE06 and twice with dielectric-dependent PBE0, 6 runs (91 atoms): 289 to 610 s each on 16 vCPUs (AMD EPYC, Intel Xeon).", "melt and quench of the insulator on the channel with PET-MAD, 10 runs (208 atoms): 510 to 1,373 s each on 16 vCPUs (AMD EPYC, Intel Xeon).", "r²SCAN relaxation of the stack in our DFT code, 10 runs (208 atoms): 212 to 313 s each on 16 vCPUs (AMD EPYC, Intel Xeon)."]}